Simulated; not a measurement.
{"formula": "YSc3Rh2", "space_group": "Pmc2_1", "property": "optical response and colour of a metal", "method": {"name": "r²SCAN", "program": "dft", "known_error": "In our tests on 21 metals, its reflectance near 633 nm missed the measured one by 4 percentage points in the median, but by 19 to 28 in copper, TiN and AuAl₂, and in an earlier test by 38 in VN."}, "notes": ["The spectrum is that of independent particles, without local fields or spin–orbit coupling. The free electrons' damping isn't calculated, but taken as 0.1 eV. The transitions between bands are smeared by 0.1 eV, and their lifetimes, which would smooth peaks and dips, are left out.", "A reflectance is a flat surface's at normal incidence, and the colour is that of its mirror reflection in daylight. They and ε are means over polarisations. The film is free-standing and has that mean ε, and the sunlight is AM1.5G. The sphere is far smaller than the wavelength, and a value for a range is a mean over photon energy. The dip is the lowest clear local minimum from 390 to 750 nm, and its place is only rough.", "The lowest plasmon is taken as the first energy at which ε₁ rises through zero with an ε₂ under 2, or under 5 if that zero is sharp. The strongest peak of energy loss can lie far higher. Over 8 eV ε₁ often grazes zero, so the plasmon can be many eV wide, and another zero could have counted. Its energy hasn't been tested against measurement."], "structure": {"cell": {"a": 4.16, "b": 8.687, "c": 6.973}, "sites": [["Y", "2a", 0, 0.0773, 0], ["Sc", "2a", 0, 0.3333, 0.3614], ["Sc", "2b", 0.5, 0.1936, 0.6486], ["Sc", "2b", 0.5, 0.4182, 0.0187], ["Rh", "2a", 0, 0.3534, 0.7608], ["Rh", "2b", 0.5, 0.1582, 0.2666]], "relaxed_in": "r²SCAN", "starting_structure": "a calculated one from the Alexandria database"}, "values": {"unscreened_plasma_energy_of_free_electrons_eV": 1.99, "least_unscreened_plasma_energy_over_polarisations_eV": 1.76, "polarisation_of_plasmon_and_onset": "along a", "lowest_plasmon_eV": 12.09, "interband_onset_eV": null, "reflectance_percent": {"450 nm": 47, "550 nm": 45, "633 nm": 51, "650 nm": 52}, "permittivity_at_633_nm": {"ε1": 0.0, "ε2": 17}, "dip_in_reflectance": {"wavelength_nm": 560, "reflectance_percent": 45}, "interband_ε2": {"0.5 eV": 60, "0.75 eV": 39, "1 eV": 26, "1.25 eV": 26, "1.5 eV": 24, "2 eV": 16, "3 eV": 15, "5 eV": 7.0}, "colour_CIELAB": {"L*": 74, "a*": 3, "b*": -1, "C*": 3}, "sunlight_absorbed_by_an_opaque_piece_percent": 47, "daylight_through_a_10_nm_film_percent": 29, "width_of_hyperbolic_range_eV": 0.0, "absorption_of_a_small_sphere_in_water_um2_per_um3": {"400 to 700 nm": 15, "700 to 1350 nm": 5.5}, "mean_interband_ε2_from_800_to_2500_nm": 33}, "ground_state": {"method": "r²SCAN", "program": "dft", "energy_above_hull_meV_per_atom": 25, "magnetic_order": "none"}, "notes_on_the_results": {"notes": ["The free electrons' plasma energy is 1.99 eV (2.2 along a, 2.0 along b and 1.8 along c). The plasmon is given for light polarised along a, where the crystal conducts best. That polarisation's ε₁ first rises through zero at 0.92 eV, but with an ε₂ of 29 that is too damped to count as a plasmon. The lowest zero that is sharp, or has little loss, is the plasmon at 12.09 eV.", "For light polarised along a, the ε₂ of the transitions between bands is already over 1 at 0.3 eV, the lowest energy that is looked at, so no onset is given. A clear window, in which it stays under 1 just above the plasmon, is looked for only where the plasmon lies under 5 eV.", "At 633 nm, by axis, ε is −3.2 + 18i along a, 3.1 + 14i along b and 0.10 + 20i along c. Depending on the polarisation, it reflects 55% along a, 44% along b and 53% along c, a contrast of 11 points.", "The absorption of a small sphere of it in water has no strong, clear peak between 0.5 and 5 eV, but rises to 77 μm² per μm³ by 5 eV. The sphere's plasmon needs ε₁ near −3.5 and a small ε₂.", "From 1.41 eV to 2.12 eV, ε₁ is negative for one polarisation and positive for another, and that is the widest of several such stretches. But to count as hyperbolic it has to be larger in size than ε₂ in both, and no such range is 0.05 eV wide. Within that stretch it comes nearest at 2.00 eV, where ε is −3.0 + 16i along a, 3.4 + 14i along b and 0.65 + 19i along c."]}, "run_times": {"this_property": ["r²SCAN single point with independent-particle optics (12 atoms, 240 k-points, 120-point k-mesh for the optics, 212 bands, k·p interpolation between the k-points): 2.8 min on 4 vCPUs (AMD EPYC)."]}}